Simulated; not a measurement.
{"formula": "La8GeSb5", "space_group": "I-4", "property": "plasma frequency and Fermi velocity", "method": {"name": "r²SCAN+rVV10", "program": "The DFT code and BoltzTraP2 26.3.1", "known_error": "In our tests on 28 metals, its plasma frequencies missed the measured ones by 13% in the median and were mostly too high, most of all in the magnets Fe and FeSn, at 1.7 and 2.6 times the measured."}, "notes": ["BoltzTraP2 interpolated the bands from 186 irreducible k-points. The sums over the Fermi surface are at 300 K, without spin–orbit coupling. The plasma frequency is Drude's, unscreened. All electrons are taken to have one mean free path λ, which isn't calculated. Correlations that make electrons heavier are left out."], "structure": {"cell": {"a": 9.602, "c": 9.675}, "sites": [["La", "8g", 0.07, 0.1772, 0.3005], ["La", "8g", 0.0703, 0.3085, 0.9484], ["Ge", "2a", 0, 0, 0], ["Sb", "2c", 0, 0.5, 0.25], ["Sb", "8g", 0.1211, 0.2517, 0.6235]], "relaxed_in": "r²SCAN+rVV10", "starting_structure": "a calculated one from the Alexandria database"}, "values": {"plasma_frequency_eV": 1.96, "rms_fermi_velocity_1e5_m_per_s": 2.11, "resistivity_times_mean_free_path_1e-16_ohm_m2": 28.3, "lowest_plasma_frequency_eV": 1.68, "highest_plasma_frequency_eV": 2.09, "resistivity_times_mean_free_path_along_best_axis_1e-16_ohm_m2": 25.2, "resistivity_times_mean_free_path_along_worst_axis_1e-16_ohm_m2": 37.4}, "ground_state": {"method": "r²SCAN+rVV10", "program": "dft", "energy_above_hull_meV_per_atom": 9, "magnetic_order": "none"}, "notes_on_the_results": {"notes": ["The plasma frequency is 2.09 eV in the ab plane and 1.68 along c, with a root mean square of 1.96. On their own k-mesh, these sums have 1.05 states per eV and atom at the Fermi level.", "The resistivity times λ is 25.2 × 10⁻¹⁶ Ω m² in the ab plane and 37.4 along c, with a harmonic mean of 28.3."]}, "run_times": {"this_property": ["r²SCAN+rVV10 single point with band energies, 5 runs (14 atoms, 96 k-points): from 19 s (bands at 32 k-points) to 97 s (bands at 320 k-points) on 16 vCPUs (AMD EPYC), summing to 5.2 min.", "BoltzTraP2, band interpolation and Boltzmann transport, 3 runs (14 atoms, 6 bands): from 2 s (75 irreducible k-points) to 4 s (186 irreducible k-points) on 4 vCPUs, summing to 9 s.", "Together these used 83 vCPU-minutes."]}}